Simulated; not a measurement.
{"formula": "Ag2Cd3P10", "space_group": "R3m", "property": "self-trapping of a carrier as a small polaron", "of": {"carrier": "electron"}, "method": {"name": "r²SCAN supercell at one k-point, searched from several distortions in PBEsol, with the carrier's self-interaction avoided by taking its energy from an orbital of the distorted, neutral cell and its forces from a run with a twentieth of it", "program": "VASP 6.6.1, with our DFT code for the permittivities", "known_error": "In 34 cases in oxides and halides, of which only three were free holes, it agreed with measurement on whether a carrier traps itself."}, "notes": ["A starting distortion around a single atom was calculated for Cd, and for no other element.", "Only a few of the crystal's bonds and sites were distorted, so a trap elsewhere isn't ruled out.", "The remaining notes are on the crystal's structure and ground state.", "The gap in r²SCAN is typically 20 to 30% too narrow, by our tests."], "values": {"trapping_energy_eV": 0.0}, "structure": {"cell": {"a": 7.642, "c": 18.471}, "sites": [["Ag", "3a", 0, 0, 0], ["Ag", "3a", 0, 0, 0.4004], ["Cd", "9b", 0.1288, 0.8712, 0.8713], ["P", "3a", 0, 0, 0.5343], ["P", "9b", 0.1598, 0.8402, 0.7293], ["P", "9b", 0.1773, 0.8227, 0.2408], ["P", "9b", 0.1782, 0.8218, 0.3592]], "relaxed_in": "r²SCAN", "starting_structure": "a guess, made by putting other elements into another crystal's structure, and relaxing or resizing it with learned potentials"}, "ground_state": {"method": "r²SCAN", "program": "our DFT code", "energy_above_hull_meV_per_atom": 0, "magnetic_order": "none"}, "notes_on_the_results": {"notes": ["The supercell has 60 atoms, and its images lie 10.8 Å apart. In that cell, at one mean-value k-point, away from Γ, VASP relaxed two starting distortions with PBEsol, in which none bound the electron, and then the likeliest of them with r²SCAN. In r²SCAN, at that k-point, the undistorted cell's lowest empty orbital is 59% on P, 29% on Cd and 13% on Ag, counting only what lies within spheres about the atoms, which would miss much of it if it is s-like.", "No self-trapped electron was found. From the likeliest starting structure it spread too far to count as localised in both functionals, even when the forces that it exerts on the atoms were artificially increased. So the trapping energy is given as 0. A large polaron, wider than the cell, isn't ruled out."]}, "run_times": {"this_property": ["Our DFT code, r²SCAN single point (15 atoms, 3×3×3 k-mesh): 4 s on 4 vCPUs (AMD EPYC).", "Our DFT code, r²SCAN DFPT Γ-point phonons, permittivity and Born charges with their ground state (15 atoms, 4×4×4 k-mesh, further k-points of its own for the field's response): 64 s on 16 vCPUs (Intel Xeon)."]}}